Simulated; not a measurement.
{"fragment": "HF", "formula": "HF", "face": "Ir(211)", "about": "Part of a network of reactions for the thermal atomic layer deposition of Ir on itself. The slab was cut from the crystal at rev-vdW-DF2's lattice (a = 3.859 Å), and is 8.5 Å thick, with its lowest 50% of atoms held. It has (111) terraces three atoms wide, between (100) steps. In rev-vdW-DF2's tests of this slab with Cl, CO and an adatom, a finer k-mesh than the energies' moved an energy of adsorption by up to 0.008 eV (0.4%), a wider cell (where the site was the same) by 0.009 eV (0.5%), and more held layers by 0.02 eV (1.2%), where the percentages are of those energies' mean size.", "method": "Plane-wave PAW DFT. rev-vdW-DF2 made the structures and vibrations, from starts that learned potentials proposed, and r²SCAN+rVV10, optB88-vdW and RPBE are single points on those structures. optB88-vdW is close kin to rev-vdW-DF2, so their agreement shows little, and RPBE has no dispersion, so it binds large fragments too weakly. A star marks what is adsorbed. Each fragment is alone in its cell on a clean face, where a film that grows is crowded and rough. Energies are electronic, with no zero-point energy unless they say so. The slab is Ir72, with its lowest 36 atoms held, in a cell of 1.09 nm² by 25 Å, with a dipole correction. Its k-mesh is 2×2 shifted for structures and 3×3 shifted for energies, which are extrapolated from a Gaussian smearing of 0.2 eV. Each energy had a search for lower electronic states. rev-vdW-DF2's also tested for a magnet, and the other methods have spin only where it found one. Free molecules and solids were relaxed in rev-vdW-DF2 too, in cells and meshes of their own, and each method has one cutoff for them and the slab. Atoms count as bonded within 1.22 times the sum of their covalent radii plus 0.1 Å, and hollows of different stacking aren't told apart. Wavenumbers are with the slab held still, so by the reduced mass the stretch of a bond to one of its atoms is too low, by up to about half where that atom is much the lighter.", "search": "The learned potential PET-MAD relaxed 32 starts, which were made by docking it at random sites. It then tried 16 changes to the lowest. Another learned potential relaxed 48 more starts. DFT relaxed 5 of the proposed structures.", "known_errors": ["Against 9 binding energies of H, O and small molecules on Ru, Rh and Ir, derived from measurements, the mean absolute error was 0.33 eV (29% of the mean size) in rev-vdW-DF2, 0.49 (43%) in r²SCAN+rVV10, 0.33 (29%) in optB88-vdW and 0.29 (25%) in RPBE. In rev-vdW-DF2, all of them were too strong. RPBE's error is mostly that of NH₃ and two alkanes, which it binds too weakly or not at all. In rev-vdW-DF2, 7 differences between them of over 0.2 eV (0.61 on average) were 25% off, and 100% had the right sign. So rev-vdW-DF2 missed our pass mark (0.2 eV and 25%, with differences under 50% off and 85% right in sign). Trends between faces are barely tested. No measured case had a halogen, a precursor or a large ligand, or was on Mo or a compound.", "A random 75 early fragments were searched again, about three times as hard and from another seed. In rev-vdW-DF2 that found a state over 0.1 eV lower (3% of a mean formation energy) in 6 of them, by at most 0.8 eV. The larger ones among them had had about 50 to 65 starts on PET-MAD, where later ones have 112."], "adsorption_energy_eV": {"reaction": "HF(g) → HF*", "rev-vdW-DF2": -0.28, "r²SCAN+rVV10": -0.39, "optB88-vdW": -0.29, "RPBE": -0.02, "range": "0.37 eV, 151% of their mean size (0.11 eV without RPBE)", "signs": "too near zero to tell"}, "desorption": {"about": "Whole, by detailed balance with an ideal gas, assuming that every collision sticks with no barrier, on 15 sites a nm². It may react sooner. The adsorbate's atoms vibrate harmonically on a rigid slab, with imaginary modes and those under 50 cm⁻¹ raised to that, which understates the entropy of what is loosely bound.", "°C": [200, 300, 400], "rev-vdW-DF2_zero_point_change_on_adsorbing_eV": 0.03, "free_energy_of_adsorption_at_10_Pa_eV": {"rev-vdW-DF2": [0.67, 0.86, 1.04], "r²SCAN+rVV10": [0.55, 0.74, 0.93], "optB88-vdW": [0.65, 0.84, 1.03]}, "log10_rate_constant_per_s": {"rev-vdW-DF2": [11.3, 11.7, 12.0], "r²SCAN+rVV10": [10.1, 10.7, 11.1], "optB88-vdW": [11.2, 11.6, 11.9], "range": [1.2, 1.0, 0.9]}, "unbound_at_this_structure_or_too_weakly_bound_for_a_rate_in": ["RPBE"]}, "in_rev-vdW-DF2": {"bonded": "no bond to the slab", "bonds_to_the_slab_Å": "none, and the nearest contact is 2.61 Å", "own_bonds_Å": {"F1–H2": 0.96}, "bader_charge_e": -0.05, "bader_charges_e": {"F1": -0.71, "H2": 0.66}, "work_function_eV": {"clean": 5.53, "with_it": 5.7}, "largest_move_of_a_slab_atom_Å": 0.02, "wavenumbers_cm-1": "33 64 100 310 441 3446", "poses_and_their_eV_above_it_on_the_structures_mesh": [["no bond to the slab", 0.0], ["no bond to the slab", 0.02], ["no bond to the slab", 0.09]], "structure_Å": "F1 0.00 0.00 1.96; H2 0.39 0.48 1.23"}, "run_times": ["a search for a fragment's poses with the learned potential PET-MAD (74 atoms): 125 s on 16 vCPUs (AMD EPYC).", "relaxations with a learned potential, and not DFT (74 atoms): 13 s on one shared H100.", "rev-vdW-DF2 relaxation of a slab, 6 runs (72 to 74 atoms): 37 to 577 s each on 16 vCPUs (AMD EPYC, Intel Xeon).", "rev-vdW-DF2 single point on a slab, with a search for lower electronic states, 3 runs (72 to 74 atoms): 23 to 1,105 s each on 16 vCPUs (AMD EPYC).", "r²SCAN+rVV10 single point on a slab, with a search for lower electronic states, 2 runs (72 to 74 atoms): 120 to 472 s each on 16 vCPUs (AMD EPYC, Intel Xeon).", "optB88-vdW single point on a slab, with a search for lower electronic states, 2 runs (72 to 74 atoms): 48 to 63 s each on 16 vCPUs (AMD EPYC, Intel Xeon).", "RPBE single point on a slab, with a search for lower electronic states, 2 runs (72 to 74 atoms): 37 to 310 s each on 16 vCPUs (AMD EPYC, Intel Xeon).", "rev-vdW-DF2 force constants of an adsorbate by finite differences in the DFT code (74 atoms): 484 s on 16 vCPUs (AMD EPYC)."]}